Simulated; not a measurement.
{"formula": "Ba2SnO2Se2", "space_group": "I4/mmm", "property": "dielectric response", "method": {"name": "r²SCAN perturbation theory, at 0 K", "program": "dft", "known_error": "In our tests against measurements, in r²SCAN, electronic permittivities of main-group and closed-shell compounds were typically 4% too high (65 crystals), and static ones from 20 to 40 were 16% off (20, mostly measured at room temperature)."}, "notes": ["In our tests on crystals that have gaps under 1.5 eV and no Pb or Bi, the electronic permittivity was up to 40% off.", "The indices and the reflectance, at normal incidence, hold well below the gap and above the vibrations, and the polarisability is by Clausius and Mossotti's relation. A single permittivity is a mean over directions, and the single index and the reflectance follow from the mean electronic permittivity. The principal indices are listed lowest first, and the birefringence is their spread.", "Tensors have x along a and y in the plane of a and b, and a Born tensor is that of the atom at its site's listed position, with a row for each direction of the field.", "The listed frequencies are harmonic, at Γ and transverse, with each degenerate set given once. Stability away from Γ wasn't calculated.", "The values leave out spin–orbit coupling.", "The remaining notes are on the crystal's structure and ground state.", "With spin–orbit coupling a gap in r²SCAN is usually too narrow, so it needn't be nearer the real one than the gap without."], "caution": "Some of these results are doubtful; see the notes after them.", "structure": {"cell": {"a": 4.44, "c": 16.037}, "sites": [["Ba", "4e", 0, 0, 0.3802], ["Sn", "2a", 0, 0, 0], ["O", "4c", 0, 0.5, 0], ["Se", "4e", 0, 0, 0.164]], "relaxed_in": "r²SCAN", "starting_structure": "a calculated one from the Alexandria database"}, "values": {"static_permittivity": 20.3, "electronic_permittivity": 5.98, "ionic_permittivity": 14.4, "refractive_index": 2.44, "principal_refractive_indices": [2.369, 2.369, 2.59], "birefringence": 0.221, "reflectance_below_the_gap": 0.176, "electronic_polarisability_Å3_per_formula_unit": 23.5, "static_permittivity_tensor": [[23.2, 0, 0], [0, 23.2, 0], [0, 0, 14.6]], "electronic_permittivity_tensor": [[5.61, 0, 0], [0, 5.61, 0], [0, 0, 6.71]], "born_charges_e": [{"site": "Ba", "mean": 2.58, "tensor": [[2.67, 0, 0], [0, 2.67, 0], [0, 0, 2.4]]}, {"site": "Sn", "mean": 4.39, "tensor": [[4.6, 0, 0], [0, 4.6, 0], [0, 0, 3.96]]}, {"site": "O", "mean": -2.69, "tensor": [[-2.07, 0, 0], [0, -4.23, 0], [0, 0, -1.76]]}, {"site": "Se", "mean": -2.09, "tensor": [[-1.83, 0, 0], [0, -1.83, 0], [0, 0, -2.62]]}], "infrared_active_frequencies_cm-1": [94, 101, 148, 192, 210, 304, 335], "permittivity_that_each_adds": [1.66, 1.91, 4.73, 4.39, 0.46, 0.49, 0.71], "other_optical_frequencies_cm-1": [62, 107, 153, 179, 240], "highest_polar_longitudinal_frequency_cm-1": 402}, "ground_state": {"method": "r²SCAN", "program": "dft", "energy_above_hull_meV_per_atom": 88, "magnetic_order": "none"}, "notes_on_the_results": {"notes": ["The k-mesh may be coarse for the vibrations. It wasn't refined further, since a small error in their forces would change the static permittivity by under 4%.", "The least direct gap is only 0.49 eV in r²SCAN, whose gaps are usually too narrow, so the electronic permittivity and the figures that grow with it may be too large. In our tests r²SCAN's ε∞ was 7% above measurement in GaAs, but 29% in Cu₂O, whose band edge has d states.", "Of the 14.4 that the ions add to the mean permittivity, 4.73 comes from the vibration at 148 cm⁻¹ (kinetic energy 45% Ba and 45% Se), 4.39 from that at 192 cm⁻¹ (84% O) and 1.91 from that at 101 cm⁻¹ (71% Sn and 19% Se). The lowest vibration that adds 0.1 or more is at 94 cm⁻¹ (53% Ba, 28% Se and 17% Sn), and adds 1.66. The polar vibrations' mean frequency, weighted by what each adds and taken over inverse squares, is 140 cm⁻¹.", "The lowest optical vibration's kinetic energy is 66% Ba and 34% Se, and the highest one's 98% O.", "The structure's symmetry forbids piezoelectricity.", "The remaining notes are on the crystal's structure and ground state.", "In r²SCAN, a gap as narrow as this crystal's is often half the real one, or less."]}, "run_times": {"this_property": ["r²SCAN DFPT Γ-point phonons, permittivity and Born charges with their ground state (7 atoms, 243 k-points, further k-points of its own for the field's response): 72 s on 16 vCPUs (Intel Xeon)."]}}